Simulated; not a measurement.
{"formula": "Er2Mn2O7", "space_group": "Fd-3m", "property": "phonon spectrum", "method": {"name": "harmonic phonons by finite displacements in r²SCAN+U", "program": "Our DFT code for the forces and phonopy 4.13 for the interpolation, with our own scripts for the force constants and sums", "known_error": "In our tests of r²SCAN on magnetic insulators, mostly with a U, the highest optical frequency at Γ, without any longitudinal shift, was typically 1% from the measured one and at worst 35% (17 crystals), and the entropy, which lacks the spins' part, up to 22% too low (4)."}, "notes": ["The force constants are from frozen waves at 3 distinct wavevectors, on a superlattice that is at least 13 Å across.", "The LO–TO splitting is from Born charges and ε∞ found by perturbation theory in our DFT code with PBEsol+U, on the crystal as relaxed in PBEsol+U, with a U of 3.9 eV on Mn, so the longitudinal modes and the highest frequency are less sure than the rest.", "The sums over the modes are given whether or not the crystal survives to each temperature, and leave out anharmonicity, thermal expansion and the spins' part.", "The sums also lack the part of the 4f electrons that are held in the core.", "An instability between the calculated wavevectors could be missed, as could a weak one to a uniform strain.", "The Debye temperature is that of a Debye spectrum with the same mean frequency, and can lie far from the usual one, which rests on the sound waves.", "The dispersion's lines are in the reciprocal axes of the conventional cell, and run from Γ up to the wave that doubles the primitive cell. A point with * is interpolated, which is least sure for the lowest branches, and can make a real mode imaginary. At ζ = 0 the longitudinal modes have their shift for that direction.", "Our tests of these vibrations against measurement had no crystal with a partly filled 4f shell in the core.", "The remaining notes are on the crystal's structure and ground state.", "Er is calculated as trivalent, with its 4f electrons held in the core, so their moment and levels are left out. Its PAW file is pslibrary's, regenerated with an added f projector that was set by agreement with VASP.", "In our tests on oxides, the gap in r²SCAN with a U missed measured ones by 0.5 eV on average, and was about as often too wide as too narrow.", "r²SCAN+U can choose the wrong magnetic order, or give one to a crystal that really has none."], "values": {"has_imaginary_modes": false, "highest_frequency_cm-1": 749, "optical_frequencies_at_gamma_cm-1": [53, 53, 53, 99, 99, 129, 129, 129, 151, 151, 151, 239, 239, 239, 270, 274, 274, 285, 285, 285, 297, 297, 297, 346, 346, 346, 352, 352, 352, 363, 363, 363, 369, 391, 391, 451, 451, 451, 468, 468, 468, 497, 497, 497, 499, 521, 522, 522, 565, 565, 565, 587, 587, 587, 619, 619, 619, 621, 621, 621, 718, 718, 718], "frequencies_at_zone_boundary_cm-1": {"L": [54, 69, 69, 81, 81, 99, 99, 124, 143, 143, 161, 161, 174, 211, 228, 228, 234, 239, 248, 248, 261, 261, 294, 309, 309, 316, 316, 336, 338, 338, 343, 368, 368, 379, 379, 391, 428, 428, 452, 452, 453, 453, 470, 474, 486, 501, 501, 508, 508, 522, 536, 536, 587, 594, 596, 607, 607, 612, 612, 622, 629, 629, 673, 728, 728, 743], "X": [65, 65, 83, 83, 91, 91, 121, 121, 125, 125, 172, 172, 214, 214, 219, 219, 240, 240, 258, 258, 263, 263, 266, 266, 301, 301, 319, 319, 352, 352, 370, 370, 377, 377, 401, 401, 430, 430, 436, 436, 458, 458, 468, 468, 484, 484, 509, 509, 514, 514, 531, 531, 602, 602, 603, 603, 608, 608, 617, 617, 625, 625, 707, 707, 741, 741]}, "dispersion_cm-1": {"(ζ, 0, 0)": {"ζ = 0": [0, 0, 0, 53, 53, 53, 99, 99, 129, 129, 148, 151, 151, 151, 239, 239, 239, 270, 274, 274, 285, 285, 285, 297, 297, 303, 346, 346, 346, 352, 352, 352, 363, 363, 365, 369, 391, 391, 451, 451, 468, 468, 468, 489, 497, 497, 499, 521, 522, 522, 537, 565, 565, 587, 587, 587, 619, 619, 619, 621, 621, 621, 662, 718, 718, 718], "ζ = 1/2*": [56, 56, 65, 65, 65, 96, 101, 110, 135, 135, 160, 160, 167, 186, 216, 216, 253, 254, 262, 262, 266, 277, 294, 294, 299, 302, 326, 341, 348, 352, 352, 365, 366, 366, 379, 379, 411, 417, 444, 444, 461, 468, 468, 479, 492, 503, 503, 503, 514, 518, 547, 547, 567, 592, 598, 598, 614, 617, 617, 623, 626, 626, 678, 720, 729, 729], "ζ = 1": [65, 65, 83, 83, 91, 91, 121, 121, 125, 125, 172, 172, 214, 214, 219, 219, 240, 240, 258, 258, 263, 263, 266, 266, 301, 301, 319, 319, 352, 352, 370, 370, 377, 377, 401, 401, 430, 430, 436, 436, 458, 458, 468, 468, 484, 484, 509, 509, 514, 514, 531, 531, 602, 602, 603, 603, 608, 608, 617, 617, 625, 625, 707, 707, 741, 741]}, "(ζ, ζ, 0)": {"ζ = 0": [0, 0, 0, 53, 53, 53, 99, 99, 129, 129, 148, 151, 151, 151, 239, 239, 239, 270, 274, 274, 285, 285, 285, 297, 297, 303, 346, 346, 346, 352, 352, 352, 363, 363, 365, 369, 391, 391, 451, 451, 468, 468, 468, 489, 497, 497, 499, 521, 522, 522, 537, 565, 565, 587, 587, 587, 619, 619, 619, 621, 621, 621, 662, 718, 718, 718], "ζ = 1/2*": [59, 68, 71, 74, 80, 94, 104, 119, 141, 141, 162, 172, 178, 206, 209, 215, 234, 245, 254, 258, 265, 271, 297, 302, 306, 309, 314, 328, 338, 349, 355, 367, 369, 379, 384, 391, 418, 427, 442, 445, 460, 467, 468, 472, 481, 500, 503, 507, 514, 516, 537, 539, 582, 590, 602, 605, 612, 615, 619, 620, 621, 630, 677, 722, 729, 744], "ζ = 1": [65, 65, 83, 83, 91, 91, 121, 121, 125, 125, 172, 172, 214, 214, 219, 219, 240, 240, 258, 258, 263, 263, 266, 266, 301, 301, 319, 319, 352, 352, 370, 370, 377, 377, 401, 401, 430, 430, 436, 436, 458, 458, 468, 468, 484, 484, 509, 509, 514, 514, 531, 531, 602, 602, 603, 603, 608, 608, 617, 617, 625, 625, 707, 707, 741, 741]}, "(ζ, ζ, ζ)": {"ζ = 0": [0, 0, 0, 53, 53, 53, 99, 99, 129, 129, 148, 151, 151, 151, 239, 239, 239, 270, 274, 274, 285, 285, 285, 297, 297, 303, 346, 346, 346, 352, 352, 352, 363, 363, 365, 369, 391, 391, 451, 451, 468, 468, 468, 489, 497, 497, 499, 521, 522, 522, 537, 565, 565, 587, 587, 587, 619, 619, 619, 621, 621, 621, 662, 718, 718, 718], "ζ = 1/4*": [52, 52, 53, 65, 65, 93, 101, 101, 138, 138, 152, 152, 156, 186, 223, 233, 233, 258, 265, 265, 268, 268, 301, 302, 307, 307, 329, 343, 343, 348, 355, 360, 360, 364, 364, 381, 410, 410, 454, 454, 461, 461, 469, 477, 495, 500, 500, 512, 512, 522, 551, 551, 559, 587, 598, 598, 616, 616, 616, 622, 626, 626, 668, 723, 723, 731], "ζ = 1/2": [54, 69, 69, 81, 81, 99, 99, 124, 143, 143, 161, 161, 174, 211, 228, 228, 234, 239, 248, 248, 261, 261, 294, 309, 309, 316, 316, 336, 338, 338, 343, 368, 368, 379, 379, 391, 428, 428, 452, 452, 453, 453, 470, 474, 486, 501, 501, 508, 508, 522, 536, 536, 587, 594, 596, 607, 607, 612, 612, 622, 629, 629, 673, 728, 728, 743]}}, "density_of_states": {"bin_width_cm-1": 40, "percent_of_modes": [0, 6, 5, 4, 4, 6, 8, 7, 6, 8, 4, 9, 8, 4, 3, 12, 1, 2, 4]}, "mean_frequency_cm-1": 380, "mean_frequency_by_element_cm-1": {"Er": 128, "Mn": 336, "O": 464}, "debye_temperature_of_the_mean_frequency_K": 728, "widest_gap_cm-1": 32, "branch_groups": [{"branches": 50, "range_cm-1": [0, 522], "kinetic_energy_percent": {"O": 54, "Er": 24, "Mn": 22}}, {"branches": 12, "range_cm-1": [529, 630], "kinetic_energy_percent": {"O": 93}}, {"branches": 4, "range_cm-1": [662, 749], "kinetic_energy_percent": {"O": 93}}], "zero_point_energy_meV_per_atom": 70.6, "vibrational_free_energy_meV_per_atom": {"50 K": 70, "100 K": 69, "200 K": 61, "298 K": 46, "600 K": -35, "1000 K": -198}, "vibrational_entropy_J_per_K_mol_atoms": {"50 K": 1.3, "100 K": 4.3, "200 K": 11.4, "298 K": 17.9, "600 K": 32.7, "1000 K": 44.8}, "isochoric_heat_capacity_J_per_K_mol_atoms": {"50 K": 2.6, "100 K": 6.6, "200 K": 14.2, "298 K": 18.5, "600 K": 23.0, "1000 K": 24.2}, "isochoric_specific_heat_at_298_K_J_per_g_K": 0.366, "mean_on_site_force_constant_N_per_m": {"Er": 231, "Mn": 423, "O": 225}, "rms_displacement_along_one_axis_at_298_K_Å": {"Er": 0.073, "Mn": 0.05, "O": 0.067}, "rms_displacement_along_one_axis_at_0_K_Å": {"Er": 0.032, "Mn": 0.033, "O": 0.051}}, "measured": ["The measured highest Raman-active phonon that isn't an LO mode is 596 cm⁻¹, by Raman scattering, on a powder (Karoblis et al., Inorganic Chemistry, 2023).", "A measured frequency includes anharmonicity, which a harmonic one leaves out, and a mode that the measurement doesn't see can lie higher.", "Measured: highest zone-centre phonon 596 cm⁻¹ (powder, Raman)."], "structure": {"origin_choice": 2, "cell": {"a": 9.847}, "sites": [["Er", "16c", 0, 0, 0], ["Mn", "16d", 0.5, 0.5, 0.5], ["O", "8a", 0.125, 0.125, 0.125], ["O", "48f", 0.4202, 0.125, 0.125]], "relaxed_in": "r²SCAN+U (U = 1.7 eV on Mn)", "starting_structure": "a measured one from the Crystallography Open Database"}, "ground_state": {"method": "r²SCAN+U", "program": "our DFT code", "energy_above_hull_meV_per_atom": 0, "magnetic_order_without_4f_moments": "ferromagnetic"}, "notes_on_the_results": {"notes": ["The optical frequencies at Γ are without the shift of the longitudinal modes, which takes none above the highest.", "The zone's boundary is listed only where a wave doubles the cell. The softest mode there has 100% of its kinetic energy on Er, and moves the atoms mostly across the wavevector. Er moves furthest.", "The forces are those of its calculated ferromagnetic order at 0 K."]}, "run_times": {"this_property": ["Our DFT code, r²SCAN+U single point (22 atoms, 128 k-points, spin-polarised): 24 s on 4 vCPUs (AMD EPYC).", "Our DFT code, r²SCAN+U single point, 19 runs (spin-polarised): from 35 s (22 atoms, 128 k-points) to 2.0 min (44 atoms, 64 k-points) on 16 vCPUs, summing to 21 min.", "Our DFT code, PBEsol+U single point, 2 runs (22 atoms, spin-polarised): 24 s (4×4×4 k-mesh) and 31 s (6×6×6 k-mesh) on 4 vCPUs (AMD EPYC).", "Our DFT code, PBEsol+U relaxation (22 atoms, 4×4×4 k-mesh, spin-polarised, 5 steps): 65 s on 4 vCPUs (AMD EPYC).", "Our DFT code, PBEsol+U single point with band energies (22 atoms, 6×6×6 k-mesh, bands at 20 k-points, spin-polarised): 13 s on 16 vCPUs (AMD EPYC).", "Our DFT code, PBEsol+U single point with band energies (22 atoms, 6×6×6 k-mesh, bands at 5 k-points, spin-polarised): 35 s on 4 vCPUs (AMD EPYC).", "Our DFT code, PBEsol+U DFPT permittivity and Born charges with their ground state (22 atoms, 5×5×5 k-mesh, 6×6×6 k-mesh for the field's response in a reduced basis, spin-polarised): 2.9 min on 16 vCPUs (AMD EPYC).", "phonopy, phonon spectrum and thermal properties from given force constants (22 atoms): 5 s on 4 vCPUs (AMD EPYC).", "phonopy, phonon density of states from given force constants (22 atoms): 2 s on 4 vCPUs (AMD EPYC).", "phonopy, phonon dispersion from given force constants (22 atoms): 2 s on 4 vCPUs (AMD EPYC).", "Together these used 6.7 vCPU-hours."]}}